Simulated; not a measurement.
{"formula": "Zn2Ga5", "space_group": "R-3m", "property": "optical response and colour of a metal", "method": {"name": "r²SCAN", "program": "dft", "known_error": "In our tests on 21 metals, its reflectance near 633 nm missed the measured one by 4 percentage points in the median, but by 19 to 28 in copper, TiN and AuAl₂, and in an earlier test by 38 in VN."}, "notes": ["The spectrum is that of independent particles, without local fields or spin–orbit coupling. The free electrons' damping isn't calculated, but taken as 0.1 eV. The transitions between bands are smeared by 0.1 eV, and their lifetimes, which would smooth peaks and dips, are left out.", "A reflectance is a flat surface's at normal incidence, and the colour is that of its mirror reflection in daylight. They and ε are means over polarisations. The film is free-standing and has that mean ε, and the sunlight is AM1.5G. The sphere is far smaller than the wavelength, and a value for a range is a mean over photon energy. The dip is the lowest clear local minimum from 390 to 750 nm, and its place is only rough.", "The lowest plasmon is taken as the first energy at which ε₁ rises through zero with an ε₂ under 2, or under 5 if that zero is sharp. The strongest peak of energy loss can lie far higher. Over 8 eV ε₁ often grazes zero, so the plasmon can be many eV wide, and another zero could have counted. Its energy hasn't been tested against measurement."], "caution": "The crystal's structure or ground state is in some doubt; see the notes after the results.", "structure": {"cell": {"a": 4.061, "c": 26.474}, "sites": [["Zn", "6c", 0, 0, 0.1835], ["Ga", "3a", 0, 0, 0], ["Ga", "6c", 0, 0, 0.284], ["Ga", "6c", 0, 0, 0.4393]], "relaxed_in": "r²SCAN", "starting_structure": "a calculated one from the Alexandria database"}, "values": {"unscreened_plasma_energy_of_free_electrons_eV": 9.15, "polarisation_of_plasmon_and_onset": "none, as they are those of the mean ε", "lowest_plasmon_eV": 13.34, "interband_onset_eV": null, "reflectance_percent": {"450 nm": 81, "550 nm": 84, "633 nm": 87, "650 nm": 87}, "permittivity_at_633_nm": {"ε1": -37, "ε2": 18}, "dip_in_reflectance": {"wavelength_nm": 430, "reflectance_percent": 80}, "interband_ε2": {"0.5 eV": 161, "0.75 eV": 88, "1 eV": 73, "1.25 eV": 47, "1.5 eV": 34, "2 eV": 17, "3 eV": 11, "5 eV": 2.3}, "plasmonic_quality_−ε1/ε2_at_633_nm": 2.0, "colour_CIELAB": {"L*": 94, "a*": 0, "b*": 2, "C*": 2}, "sunlight_absorbed_by_an_opaque_piece_percent": 13, "daylight_through_a_10_nm_film_percent": 14, "width_of_hyperbolic_range_eV": 0.0, "absorption_of_a_small_sphere_in_water_um2_per_um3": {"400 to 700 nm": 5.8, "700 to 1350 nm": 1.1}, "mean_interband_ε2_from_800_to_2500_nm": 73}, "ground_state": {"method": "r²SCAN", "program": "dft", "energy_above_hull_meV_per_atom": 105, "magnetic_order": "none"}, "notes_on_the_results": {"notes": ["The free electrons' plasma energy is 9.15 eV (9.1 across c and 9.2 along c). With the transitions between bands, the lowest plasmon lies at 13.34 eV, where the mean ε₁ rises through zero and ε₂, with the free electrons' part, is 0.29.", "The mean ε₂ of the transitions between bands is already over 1 at 0.3 eV, the lowest energy that is looked at, so no onset is given. A clear window, in which it stays under 1 just above the plasmon, is looked for only where the plasmon lies under 5 eV.", "At 633 nm, depending on the polarisation, it reflects 84% across c and 91% along c, a contrast of 7 points.", "The absorption of a small sphere of it in water has no strong, clear peak between 0.5 and 5 eV, but rises to 62 μm² per μm³ by 5 eV. The sphere's plasmon needs ε₁ near −3.5 and a small ε₂.", "The remaining notes are on the crystal's structure and ground state.", "The crystal's relaxation moved far from the starting structure.", "Another structure of this formula, one built by analogy with a form of Mg₂Ga₅, in space group I4/mmm, lies 25 meV per atom below the crystal."]}, "run_times": {"this_property": ["r²SCAN single point with independent-particle optics (7 atoms, 578 k-points, 289-point k-mesh for the optics, 84 bands, k·p interpolation between the k-points): 57 s on 4 vCPUs (Intel Xeon)."]}}